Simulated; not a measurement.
{"material": "amorphous SiO₂/largely crystalline HfO₂ with an oxide layer of 50% Ba and 50% Tl, at 10.9×10¹⁴ cations/cm²", "family": "thinner and thicker dipole layers between amorphous silica and largely crystalline hafnia", "design": {"dopant": "Tl", "codopant": "Ba", "share": 50, "cations": 12}, "added_cations_1e14_per_cm2": {"Ba": 5.44, "Tl": 5.44}, "method": "Learned potentials made this structure. NEP89 quenched the two films, and PET-MAD relaxed them, and then, with every mass set to 25 u, melted the middle of the stack at 5000 K, held it at 3200 K for 4.5 ps, cooled it to 1400 K in 9 ps and then to 100 K, and relaxed it. r²SCAN at 500 eV (PAW, Γ point, dipole correction) then relaxed it for up to 12 steps, towards 0.12 eV/Å. Atoms tagged 0 stayed where the potentials put them, and those tagged 2 moved as one body. The undoped stacks' and crystalline oxides' values were calculated beforehand in the DFT code, with the same PAW files. A threshold shift is the vacuum step of a blank, which is the same stack with a layer of HfO₂, less this stack's. The blank's layer has as many cations as this one. What HSE06 adds to the blank is taken from a blank with eight. No cell was tested for whether bonds still join the silica to the hafnia.", "check_against_measurements": "At this dose the method failed its check. With La, Al and Y, mean shifts from the blank were 0.37 V off, where predicting no shift gives 0.29, though the three came out in the measured order. From the stack with no layer, which wasn't the check's zero, they were 0.20 V off. The measured values were interpolated or scaled from other doses, and the other elements and quantities are unchecked at this one. No measured shift was compared for Ba. No measured shift was compared for Tl.", "limits": "There is no silicon channel, gate metal or fixed charge, and the layer was put at the interface by hand. The potentials have no explicit long-range electrostatics. PET-MAD's energies favour large dipoles more than r²SCAN's do, so it probably exaggerates differences between layers. The slab's free faces can set its gap. The melt's height is fixed by an assumed volume for each oxide, which the added thickness mostly repeats.", "note": "This is one small glass. Its step scatters from glass to glass by 0.6 to 1.2 V, depending on the layer, so only the mean of many is a prediction. A state's shares are as the DFT code divides it among the atoms, and another division would give other shares.", "zero_of_the_shifts": "The blank only adds HfO₂ to HfO₂, which should shift nothing, yet its vacuum step lies 0.41 ± 0.05 V from that of the stack with no layer, for an unknown cause. So the zero of these shifts is unsure by about that much, and those from the blank were mostly more negative than the measured ones.", "threshold_shift_of_all_cells_V": {"mean": -1.543, "standard_error": 0.081, "cells": 124, "mean_from_the_stack_with_no_layer": -1.138}, "r2SCAN": {"vacuum_step_hafnia_less_silica_eV": -0.71, "slab_gap_eV": 2.937, "highest_filled_state_shares": {"O": 0.64, "Si": 0.0, "Hf": 0.04, "Tl": 0.31, "Ba": 0.01}, "lowest_empty_state_shares": {"O": 0.3, "Si": 0.02, "Hf": 0.03, "Tl": 0.61, "Ba": 0.04}, "threshold_shift_V": -1.181, "largest_force_left_eV_per_angstrom": 0.515, "dopants": {"Ba": {"effective_coordination_number": 5.93, "oxygen_bond_angstrom": 2.729, "share_of_its_oxygens_on_Si": 0.47, "share_of_its_oxygens_on_Hf": 0.63}, "Tl": {"effective_coordination_number": 3.34, "oxygen_bond_angstrom": 2.601, "share_of_its_oxygens_on_Si": 0.43, "share_of_its_oxygens_on_Hf": 0.67}}, "Si_O_Si_bridges": 43, "oxygens_on_one_Si": 10, "O_O_bonds": 0}, "structure_from_the_learned_potentials": {"cell_angstrom": [10.5, 10.5, 31.0], "elements": "O Si O O O O O O Si Si O O O Si O O O Si O O Si O O O Si Si O Si Si Si Si O O O O O O Si Si O Si O Si O O O O O Si Si O O O Si O O O Si O O Si O Si O O Si Si O O O O O Hf O O O Hf O O O O O O O O O Hf O Hf O O O O O O O Hf O O O O O Hf O Hf O O O Hf O Hf Hf Hf O O O Hf O Hf Hf O O O Hf Hf O Hf O Hf O O Hf O O O Hf O Hf Hf Hf O Hf O O Tl O Tl Ba Ba O Tl Tl Ba O Ba O O Ba O O Tl Ba O Tl O", "tags": "110000110001111101010001101100011000100010010101110001001001010101101000212111222211222212122122111221111212222212121111211221222122111112122111111111111111111111111", "positions_angstrom": [[9.881, 4.857, 12.467], [0.711, 1.248, 9.382], [7.84, 9.416, 5.804], [8.157, 5.403, 7.593], [1.144, 0.239, 6.051], [3.814, 4.537, 5.791], [7.602, 9.001, 10.225], [6.617, 0.851, 9.91], [5.002, 1.686, 6.326], [2.759, 5.348, 6.754], [5.724, 2.92, 5.58], [2.718, 2.965, 11.522], [5.04, 9.152, 10.424], [4.346, 8.383, 11.72], [7.14, 4.987, 11.888], [5.4, 7.13, 12.242], [7.448, 3.324, 9.102], [8.706, 5.423, 11.576], [1.737, 1.59, 8.173], [2.923, 7.696, 11.501], [8.158, 5.497, 5.966], [0.932, 2.723, 5.853], [3.029, 6.828, 6.172], [9.146, 5.081, 9.983], [8.762, 8.586, 11.305], [9.995, 9.21, 8.856], [10.094, 8.531, 10.31], [1.373, 1.988, 11.548], [6.322, 9.556, 6.37], [4.019, 7.942, 6.788], [8.679, 4.283, 8.644], [5.277, 5.681, 10.12], [8.57, 7.034, 11.705], [1.177, 5.092, 6.653], [6.14, 9.698, 7.988], [0.122, 8.522, 5.808], [1.531, 7.527, 15.2], [4.744, 5.787, 8.65], [5.435, 4.437, 6.035], [9.903, 0.354, 8.906], [5.65, 5.607, 11.702], [5.652, 0.36, 5.71], [0.051, 3.935, 6.431], [4.642, 4.463, 12.326], [9.838, 3.474, 7.825], [5.098, 2.885, 10.31], [8.956, 8.503, 7.844], [1.582, 0.582, 10.64], [2.207, 7.95, 16.593], [6.184, 2.27, 9.262], [4.578, 7.365, 8.225], [5.369, 8.294, 5.956], [9.338, 4.465, 5.477], [4.565, 0.434, 13.787], [8.583, 6.984, 5.566], [2.973, 9.179, 6.697], [0.409, 2.602, 10.3], [1.333, 9.26, 6.654], [5.412, 1.902, 7.872], [0.795, 1.717, 12.966], [9.041, 8.372, 6.222], [4.252, 9.557, 12.874], [1.845, 1.586, 6.553], [5.813, 0.148, 14.743], [5.596, 4.886, 7.597], [4.35, 2.928, 11.754], [6.316, 9.773, 9.625], [3.397, 1.702, 6.144], [2.871, 9.434, 16.639], [3.217, 5.222, 8.337], [0.969, 8.95, 8.211], [6.674, 5.241, 5.336], [6.507, 7.778, 25.237], [3.658, 2.513, 21.948], [10.463, 6.039, 25.611], [0.34, 0.148, 15.592], [1.966, 0.86, 16.248], [1.222, 5.33, 21.257], [2.405, 9.535, 25.658], [5.21, 9.526, 25.607], [2.724, 4.28, 23.834], [0.004, 4.291, 23.648], [1.054, 2.523, 20.732], [9.133, 2.572, 22.048], [2.406, 6.029, 25.652], [7.979, 0.781, 23.846], [6.505, 0.778, 25.234], [7.651, 9.531, 25.664], [4.863, 7.824, 21.293], [0.01, 0.782, 23.651], [1.1, 4.908, 18.197], [10.456, 2.542, 25.602], [2.729, 0.78, 23.843], [1.404, 2.842, 16.342], [5.26, 7.772, 23.649], [7.982, 7.785, 23.853], [0.639, 2.87, 18.31], [7.909, 3.94, 16.149], [7.977, 7.973, 19.167], [5.253, 4.277, 23.641], [2.399, 2.534, 25.653], [1.32, 10.133, 21.142], [6.438, 6.828, 18.631], [9.293, 9.51, 22.064], [10.008, 4.299, 21.304], [0.012, 7.796, 23.658], [3.482, 4.758, 19.606], [7.976, 4.286, 23.841], [3.844, 6.029, 24.124], [7.647, 2.531, 25.652], [9.094, 6.035, 24.137], [1.256, 4.283, 25.231], [2.295, 6.337, 18.892], [5.259, 0.774, 23.646], [9.105, 0.715, 19.923], [5.209, 6.022, 25.603], [3.072, 0.729, 21.097], [6.642, 1.853, 18.372], [10.223, 0.92, 21.41], [8.207, 7.811, 21.148], [5.204, 2.53, 25.6], [9.53, 2.199, 17.452], [3.868, 9.596, 21.992], [1.262, 7.785, 25.241], [1.256, 0.784, 25.236], [3.999, 5.962, 22.055], [3.845, 9.53, 24.13], [7.652, 6.028, 25.662], [9.089, 2.535, 24.128], [6.515, 6.548, 20.903], [10.461, 9.543, 25.622], [3.84, 2.531, 24.123], [4.269, 0.739, 19.66], [6.456, 7.519, 16.813], [6.549, 8.977, 21.429], [7.886, 3.311, 18.019], [2.552, 7.574, 20.562], [6.502, 4.279, 25.229], [1.007, 8.174, 21.622], [9.098, 9.535, 24.142], [2.73, 7.783, 23.846], [2.938, 4.385, 21.422], [8.979, 5.934, 21.98], [6.565, 4.852, 18.444], [6.473, 4.312, 21.392], [10.208, 7.716, 20.382], [9.896, 6.217, 16.642], [9.822, 9.748, 18.053], [1.49, 5.62, 10.976], [1.13, 7.807, 17.856], [2.552, 4.908, 15.28], [4.47, 2.863, 18.026], [5.303, 9.901, 17.406], [4.782, 1.717, 12.714], [9.56, 2.461, 14.741], [9.354, 3.938, 19.471], [1.571, 1.075, 18.265], [1.15, 9.46, 13.277], [4.849, 7.851, 19.294], [3.244, 6.747, 17.144], [7.236, 8.643, 14.342], [6.691, 0.9, 21.026], [9.034, 9.486, 12.566], [6.06, 5.295, 15.585], [3.212, 0.795, 14.607]]}, "structure_after_r2SCAN": {"cell_angstrom": [10.5, 10.5, 31.0], "elements": "O Si O O O O O O Si Si O O O Si O O O Si O O Si O O O Si Si O Si Si Si Si O O O O O O Si Si O Si O Si O O O O O Si Si O O O Si O O O Si O O Si O Si O O Si Si O O O O O Hf O O O Hf O O O O O O O O O Hf O Hf O O O O O O O Hf O O O O O Hf O Hf O O O Hf O Hf Hf Hf O O O Hf O Hf Hf O O O Hf Hf O Hf O Hf O O Hf O O O Hf O Hf Hf Hf O Hf O O Tl O Tl Ba Ba O Tl Tl Ba O Ba O O Ba O O Tl Ba O Tl O", "tags": "110000110001111101010001101100011000100010010101110001001001010101101000212111222211222212122122111221111212222212121111211221222122111112122111111111111111111111111", "positions_angstrom": [[9.803, 4.842, 12.511], [0.706, 1.24, 9.363], [7.84, 9.416, 5.804], [8.157, 5.403, 7.593], [1.144, 0.239, 6.051], [3.814, 4.537, 5.791], [7.589, 8.948, 10.166], [6.661, 0.866, 9.894], [5.002, 1.686, 6.326], [2.759, 5.348, 6.754], [5.724, 2.92, 5.58], [2.683, 2.961, 11.492], [5.053, 9.209, 10.37], [4.362, 8.446, 11.638], [7.118, 5.049, 11.92], [5.392, 7.185, 12.183], [7.448, 3.324, 9.102], [8.692, 5.445, 11.569], [1.737, 1.59, 8.173], [2.961, 7.77, 11.412], [8.158, 5.497, 5.966], [0.932, 2.723, 5.853], [3.029, 6.828, 6.172], [9.07, 5.088, 9.999], [8.727, 8.621, 11.287], [9.995, 9.21, 8.856], [10.088, 8.599, 10.338], [1.37, 1.955, 11.501], [6.322, 9.556, 6.37], [4.019, 7.942, 6.788], [8.679, 4.283, 8.644], [5.412, 5.723, 10.061], [8.617, 7.069, 11.741], [1.177, 5.092, 6.653], [6.14, 9.698, 7.988], [0.122, 8.522, 5.808], [1.574, 7.06, 14.343], [4.744, 5.787, 8.65], [5.435, 4.437, 6.035], [9.903, 0.354, 8.906], [5.65, 5.658, 11.645], [5.652, 0.36, 5.71], [0.051, 3.935, 6.431], [4.552, 4.54, 12.173], [9.838, 3.474, 7.825], [5.087, 2.887, 10.268], [8.956, 8.503, 7.844], [1.641, 0.575, 10.573], [2.02, 7.378, 15.858], [6.194, 2.275, 9.248], [4.578, 7.365, 8.225], [5.369, 8.294, 5.956], [9.338, 4.465, 5.477], [4.66, 0.441, 13.7], [8.583, 6.984, 5.566], [2.973, 9.179, 6.697], [0.343, 2.539, 10.312], [1.333, 9.26, 6.654], [5.412, 1.902, 7.872], [0.818, 1.609, 12.913], [9.041, 8.372, 6.222], [4.238, 9.621, 12.77], [1.845, 1.586, 6.553], [6.05, 0.097, 14.428], [5.596, 4.886, 7.597], [4.31, 2.965, 11.684], [6.342, 9.8, 9.601], [3.397, 1.702, 6.144], [2.715, 8.85, 16.032], [3.217, 5.222, 8.337], [0.969, 8.95, 8.211], [6.674, 5.241, 5.336], [5.951, 7.44, 24.478], [3.095, 2.112, 21.126], [9.908, 5.702, 24.851], [0.24, -0.358, 15.247], [1.833, 0.291, 16.039], [0.76, 4.886, 20.396], [1.849, 9.198, 24.898], [4.654, 9.189, 24.847], [2.168, 3.942, 23.074], [-0.552, 3.953, 22.888], [0.518, 2.037, 20.032], [8.579, 2.228, 21.294], [1.85, 5.692, 24.892], [7.424, 0.443, 23.087], [5.95, 0.441, 24.474], [7.096, 9.194, 24.904], [4.27, 7.564, 20.546], [-0.545, 0.445, 22.891], [0.618, 4.395, 17.464], [9.9, 2.205, 24.842], [2.174, 0.443, 23.083], [1.202, 2.206, 16.032], [4.705, 7.435, 22.889], [7.426, 7.448, 23.093], [0.231, 2.41, 17.839], [7.812, 3.533, 15.5], [7.38, 7.616, 18.4], [4.697, 3.939, 22.881], [1.844, 2.197, 24.893], [0.702, 9.753, 20.397], [5.828, 6.461, 17.902], [8.757, 9.1, 21.324], [9.51, 3.963, 20.638], [-0.544, 7.459, 22.898], [3.067, 4.475, 18.899], [7.42, 3.949, 23.081], [3.288, 5.692, 23.364], [7.091, 2.194, 24.893], [8.538, 5.698, 23.377], [0.7, 3.946, 24.471], [1.663, 5.919, 18.21], [4.703, 0.436, 22.886], [8.465, 0.248, 19.23], [4.653, 5.685, 24.843], [2.386, 0.464, 20.018], [6.244, 1.547, 17.631], [9.588, 0.506, 20.693], [7.632, 7.477, 20.38], [4.649, 2.193, 24.84], [9.179, 1.669, 16.94], [3.265, 9.33, 21.159], [0.706, 7.448, 24.481], [0.701, 0.446, 24.476], [3.478, 5.657, 21.315], [3.29, 9.193, 23.37], [7.096, 5.69, 24.902], [8.534, 2.198, 23.368], [5.95, 6.226, 20.162], [9.906, 9.206, 24.862], [3.284, 2.193, 23.363], [3.889, 0.421, 18.873], [5.973, 7.152, 16.091], [6.014, 8.67, 20.641], [7.58, 2.92, 17.346], [1.986, 7.22, 19.84], [5.946, 3.942, 24.469], [0.448, 7.843, 20.899], [8.542, 9.198, 23.382], [2.175, 7.445, 23.086], [2.517, 4.04, 20.693], [8.452, 5.592, 21.214], [6.194, 4.49, 17.657], [5.976, 4.012, 20.602], [9.694, 7.34, 19.594], [9.441, 5.544, 15.488], [9.459, 9.153, 17.492], [1.698, 5.713, 11.981], [0.766, 7.319, 16.955], [2.298, 4.009, 15.062], [4.199, 2.697, 17.365], [5.168, 9.67, 16.933], [4.741, 1.806, 12.706], [9.163, 1.609, 14.286], [8.94, 3.57, 18.797], [1.34, 0.534, 18.021], [1.185, 9.375, 12.885], [4.344, 7.654, 18.571], [2.886, 6.146, 16.569], [7.115, 8.263, 14.184], [6.046, 0.608, 20.461], [8.961, 9.625, 12.474], [5.778, 4.777, 15.006], [3.425, 0.679, 14.747]]}, "run_times": ["melt and quench of 2 cells with the learned potential PET-MAD, 64 runs (165 atoms): 3,746 to 5,618 s each on 4 vCPUs (AMD EPYC).", "r²SCAN relaxation, 124 runs (165 atoms): 135 to 843 s each on 16 vCPUs (AMD EPYC, Intel Xeon).", "HSE06 single point, 4 runs (165 atoms): 507 to 550 s each on 16 vCPUs (AMD EPYC)."]}